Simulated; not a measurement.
{"formula": "Au(SeO3)Cl", "space_group": "P-1", "property": "point defect", "of": {"defect": "F on O's site", "site": ["O", "2i", 0.3447, 0.6468, 0.0502]}, "method": {"name": "HSE06 supercell at one k-point, with the atoms held where r²SCAN+rVV10 left them after a search in PBEsol, and corrected for its size", "program": "VASP 6.6.1, with our DFT code for the band gap and the permittivities, and pydefect 0.10.1 for the correction"}, "notes": ["VASP then ran HSE06 on three of the defect's structures and on the perfect cell, with the atoms held. Those are the states that were stable in r²SCAN or might become so, and the hybrid hasn't tested any other charge. The valence-band top is the perfect cell's highest level, moved by r²SCAN's step from its k-point to the true top, and the gap of 2.8 eV is HSE06's by our DFT code. These values leave out spin–orbit coupling, which hardly changes the ground state's gap.", "Only the nearest neighbours are listed, so longer bonds may be left out.", "The remaining notes are on the crystal's structure and ground state.", "In our tests on compounds of Rh, Ir, Pd, Pt or Au with oxygen or a halogen, the gap in r²SCAN+rVV10 was typically 30 to 50% narrower than HSE06's, which may itself be too wide."], "caution": "Some of these results are doubtful; see the notes after them.", "structure": {"cell": {"a": 4.171, "b": 9.725, "c": 10.543, "alpha": 80.25, "beta": 87.65, "gamma": 86.92}, "sites": [["Au", "1a", 0, 0, 0], ["Au", "1b", 0, 0, 0.5], ["Au", "2i", 0.003, 0.5801, 0.1864], ["Se", "2i", 0.2212, 0.7134, 0.8982], ["Se", "2i", 0.3072, 0.1337, 0.7263], ["Cl", "2i", 0.2719, 0.1992, 0.432], ["Cl", "2i", 0.357, 0.497, 0.654], ["O", "2i", 0.0288, 0.7628, 0.2457], ["O", "2i", 0.0864, 0.0043, 0.6831], ["O", "2i", 0.0695, 0.3982, 0.1261], ["O", "2i", 0.0886, 0.1706, 0.0699], ["O", "2i", 0.3447, 0.6468, 0.0502], ["O", "2i", 0.3766, 0.0459, 0.8788]], "relaxed_in": "r²SCAN+rVV10", "starting_structure": "a measured one from the Crystallography Open Database"}, "values": {"host_band_gap_eV": 2.75, "stable_charges": [1, 0, -1], "transition_levels": [{"charges": "+1/0", "above_valence_band_eV": 1.66, "below_conduction_band_eV": 1.09}, {"charges": "0/-1", "above_valence_band_eV": 2.71, "below_conduction_band_eV": 0.04}]}, "ground_state": {"method": "r²SCAN+rVV10", "program": "our DFT code", "energy_above_hull_meV_per_atom": 0, "magnetic_order": "none"}, "notes_on_the_results": {"notes": ["Charges from +1 to −1 were calculated, in a supercell of 72 atoms whose images lie 10.8 Å apart. There, at one mean-value k-point, away from Γ, VASP relaxed 14 defect structures with PBEsol, and then, with r²SCAN+rVV10, the best at each charge that the defect held. A relaxation stops, often at its first step in the second functional, once it is predicted to gain under 4 meV more in the first or 8 meV in the second, and that gain is counted. One that runs out of steps may have up to 50 meV left. The size correction (after Kumagai and Oba) uses a static permittivity of 4.0 to 8.3 by axis. Of three sites it is on the one that is lowest at a charge of +1, by 0.06 and 0.32 eV in PBEsol. Its other charges were started only there, and on another site its levels may differ. Of the six sites that O has, only three were calculated.", "As the Fermi level rises through the gap, the defect's charge goes from +1 to 0, then −1. (+1/0) lies 1.66 eV above the valence-band top and 1.09 eV below the conduction-band bottom. (0/−1) lies 2.71 eV above the valence-band top and 0.04 eV below the conduction-band bottom.", "Counting from the valence-band top, the study from r²SCAN+rVV10's energies, in the same gap, has (+1/0) at 1.75 eV; (0/−1) at 2.63 eV. Not all of that study's levels are settled.", "At a charge of +1, it has 1 Se at 1.93 Å and 1 Au at 2.15 Å, where O had 1 Se at 1.71 Å and 1 Au at 2.03 Å. At a charge of 0, with one unpaired electron and 77% of the atoms' spin on one Au and one Cl, it has 1 Se at 1.81 Å, where O had 1 Se at 1.71 Å and 1 Au at 2.03 Å (of which 1 Au is now 2.50 Å away), and lies 0.3 Å off the site. At a charge of −1, it has 1 Se at 1.76 Å, where O had 1 Se at 1.71 Å and 1 Au at 2.03 Å (of which 1 Au is now 3.42 Å away), and one Au atom has moved 1.7 Å away from the defect's site.", "The level (0/−1) lies so near the conduction-band bottom that the charge −1 may not be stable. HSE06 often makes so wide a gap too narrow, by a few tenths of an eV or, in the widest, by over 2 eV, so levels may lie further from one edge or both than is given, and one just inside the true gap may be missed."], "on_the_method": {"known_error": "Twenty donors' levels were 0.13 eV from measured ones on average, but the eight deeper than 0.1 eV were 0.3 off and the worst 1.2."}}, "run_times": {"this_property": ["Our DFT code, r²SCAN single point (24 atoms, 24 k-points): 25 s on 4 vCPUs (AMD EPYC).", "Our DFT code, r²SCAN single point (24 atoms, 96 k-points): 20 s on 16 vCPUs (AMD EPYC).", "Our DFT code, r²SCAN single point with band energies, 3 runs (24 atoms, 24 k-points): from 13 s (bands at 30 k-points) to 21 s (bands at 109 k-points) on 16 vCPUs (AMD EPYC), summing to 54 s.", "Our DFT code, HSE06 single point with band energies (24 atoms, 24 k-points, bands at 1 k-point): 4.6 min on 16 vCPUs (Intel Xeon).", "Our DFT code, r²SCAN single point with band energies (24 atoms, 56 k-points, bands at 4 k-points): 14 s on 16 vCPUs (Intel Xeon).", "Our DFT code, r²SCAN DFPT Γ-point phonons, permittivity and Born charges with their ground state (24 atoms, 40 k-points, further k-points of its own for the field's response): 4.0 min on 16 vCPUs (Intel Xeon).", "pydefect, finite-size charge corrections, 15 runs: 2 to 3 s each on 4 vCPUs, summing to 35 s.", "Its runs, timed or not, include those on the perfect crystal, and the semilocal search for the defect's structures."]}}